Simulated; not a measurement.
{"formula": "LiTlMnCl6", "space_group": "P312", "property": "magnetic ground state among collinear orders", "method": {"name": "r²SCAN+U+rVV10 (U = 1.7 eV on Mn)", "program": "dft", "known_error": "On oxides and halides with a U in our tests, it told rightly whether a magnet has a net moment or is an antiferromagnet in 158 of 184, missed measured ordered moments by 0.3 μB on average, and gave an order to 10 of 11 that really have none. Its competing phases and elements may have used any of our builds. Put on one zero, their energies agreed within 0.13 meV per atom in nine of ten, but about one magnetic run in fifty ended in another state."}, "notes": ["The moments are spins alone, and a site's is that within a sphere whose radius is about 0.4 of its atom's shortest bond.", "The values with spin–orbit coupling rest on a further run, with no atom moved and the spins started along c. All the others leave it out.", "In our tests on five chlorides and bromides, the gap in r²SCAN with a U was up to 1.5 eV too narrow."], "caution": "Some of these results are doubtful; see the notes after them.", "structure": {"cell": {"a": 6.332, "c": 5.768}, "sites": [["Li", "1a", 0, 0, 0], ["Tl", "1d", "1/3", "2/3", 0.5], ["Mn", "1e", "2/3", "1/3", 0], ["Cl", "6l", 0.3332, 0.0104, 0.7535]], "relaxed_in": "r²SCAN+U+rVV10 (U = 1.7 eV on Mn)", "starting_structure": "a calculated one from the Alexandria database"}, "values": {"magnetic_order": "antiferromagnetic", "kind_of_order_is_decided_in_this_method": true, "net_moment_μB_per_formula_unit": 0.0, "site_moments_μB": {"Mn": [4.45, -4.45]}, "with_spin_orbit": {"sizes_of_spin_moments_μB": {"Mn": 4.45}}, "without_it_on_the_same_k_points": {"sizes_of_spin_moments_μB": {"Mn": 4.45}}, "list_of_orders": [{"order": "the ground state's order (spins opposed in all of the Mn–Mn pairs at 5.77 Å and none at 6.33 Å)", "energy_meV_per_magnetic_atom": -8.0}, {"order": "spins opposed in all of the Mn–Mn pairs at 5.77 Å and 2/3 at 6.33 Å", "energy_meV_per_magnetic_atom": -8.0}, {"order": "spins opposed in none of the Mn–Mn pairs at 5.77 Å and 2/3 at 6.33 Å", "energy_meV_per_magnetic_atom": -6.6}, {"order": "parallel spins", "energy_meV_per_magnetic_atom": 0}]}, "ground_state": {"method": "r²SCAN+U+rVV10", "program": "dft", "energy_above_hull_meV_per_atom": 25}, "notes_on_the_results": {"notes": ["By their coarse meshes of k-points, the list's energies can be several meV off.", "Spins are opposed in all of the Mn–Mn pairs at 5.77 Å and in none at 6.33 Å. The spins form alternating (001) layers, 5.8 Å apart.", "This is the lowest state found from 12 collinear starts. The list's distances and energies, per Mn, are from rougher runs with fewer k-points, on one structure close to the final one. With the two compared states relaxed and with the full k-points, this state lies 8.0 meV per Mn below parallel spins."]}}